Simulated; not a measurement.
{"reaction": "SiHF3 → SiHF2 + F", "what": "Loss of F from trifluorosilane as a radical, in the gas", "about": "Each species is calculated as one uncharged molecule in vacuum, in its lowest form found, whatever its form in a real solid, liquid or vapour. Molecules are chosen to fill series, and some have never been made.", "series": ["Loss of F from MHF3 as a radical, in the gas", "Loss of X from SiHX3 as a radical, in the gas", "Loss of F from SiF3Z as a radical, in the gas", "Loss of F from SiFₙH₄₋ₙ as a radical, in the gas"], "method": {"program": "The DFT code, in Gaussian basis sets, with all electrons and scalar relativity (X2C).", "structures": "Shapes, conformers and spins were searched with the learned potential OrbMol-v2. The lowest few of each spin were then relaxed in PBE0-D3(BJ), which also gave the harmonic vibrations. That used x2c-TZVPPall on C and H, and the energies' basis on other atoms.", "energies": "Single points on those structures, each with a search for lower electronic states, in x2c-TZVPPall (quadruple zeta from K on) with added diffuse functions, and with no counterpoise correction. Open shells are unrestricted, and so is a singlet where that lowers it. Each species has the spin that is lowest in ωB97M-V, which is the main method. ωB97M(2) is a double hybrid.", "CCSD(T)": "On restricted Hartree–Fock orbitals, in x2c-TZVPPall, plus MP2's change on going to x2c-QZVPPall with added diffuse functions. Hf to Hg instead have cc-pwCVTZ-PP and cc-pwCVQZ-PP, with core potentials. The valence is correlated, with any shells just under it, and the rest is frozen. It isn't extrapolated to a complete basis.", "thermal_terms": "An ideal gas at 1 bar, of rigid rotors with PBE0-D3(BJ)'s unscaled harmonic vibrations. The entropy of modes under about 100 cm⁻¹ is damped by Grimme's formula. Only one conformer counts, so entropies and free energies of floppy molecules are rough. All the methods share these terms, and the spin–orbit shift.", "charges_and_bond_orders": "Intrinsic charges and spin populations come from the DFT code's own form of intrinsic atomic orbitals, and bond orders are Wiberg–Mayer indices in similar orbitals.", "spin_orbit_coupling": "Only degenerate radicals' first-order lowering is counted, from their PBE0 orbitals, or for a free atom from the DFT code's built-in PBE atom."}, "check_against_measurements": "On 36 measured main-group bond enthalpies (nearly all to H, halogens or alkyls, and none of them to Ga or In), ωB97M-V is off by a mean of 10 kJ/mol (3.1%), and passes the marks that were set beforehand. Its changes between like molecules are 18% off, and 40 of the 40 clear ones have the right sign. The other methods' mean errors are PBE0-D3(BJ) 4.7% on 39, r²SCAN-D4 5.4% on 39, ωB97M(2) 3.3%, CCSD(T) 3.3% on 38. Cases that the two ωB97M functionals were probably fitted to don't count for those.", "check_of_the_search": "Of 139 random reactions that were searched again, with 2.5 times the effort and other random starts, 0 of 263 species and 2 of 32 saddles came out over 4 kJ/mol lower. The largest fall in a barrier was 41 kJ/mol (13%). The reaction enthalpies moved by a mean of 0.1 kJ/mol (0.04%). That leaves out 1 whose repeat hadn't ended.", "products_less_reactants": {"enthalpy_at_298_K_kJ_per_mol": {"ωB97M-V": 679.7, "PBE0-D3(BJ)": 652.8, "r²SCAN-D4": 663.3, "ωB97M(2)": 677.0, "CCSD(T)": 684.8}, "agreement": "The 5 values agree on its sign. They span 32 kJ/mol, or 5% of ωB97M-V's.", "its_parts_kJ_per_mol": {"ωB97M-V electronic energy": 689.4, "spin–orbit shift": -1.7, "PBE0-D3(BJ) zero-point energy": -12.8, "heating to 298 K": 4.7}, "PBE0-D3(BJ)_entropy_at_298_K_J_per_mol_K": 153, "ωB97M-V_Gibbs_energy_at_1_bar_kJ_per_mol": {"298 K": 634, "500 K": 603, "700 K": 572}, "D3(BJ)_dispersion's_part_of_PBE0's_value_kJ_per_mol": 1.3}, "the_broken_bond_in_PBE0-D3(BJ)": {"ligand": "F", "distances_Å": {"Si–F": 1.573}, "bond_order": 0.69, "relaxed_force_constant_N_per_m": 591, "ligand's_intrinsic_charge_e": -0.55, "ligand's_Bader_charge_e": -0.85, "electronic_energy_to_part_the_unrelaxed_fragments_kJ_per_mol": 666, "their_relaxation_afterwards_kJ_per_mol": {"the rest": -4, "the ligand": 0}}, "ceilings_on_the_rate": {"method": "A rough ceiling, as no path was searched: the equilibrium constant, times the rate at which the two products would rejoin if every collision of hard spheres 5 Å across did so, and at most kT/h. A barrier to rejoining, a change of spin or the need to line up makes the real rate lower, perhaps by powers of ten. It's the forward rate alone, in the high-pressure limit, so a small molecule at a reactor's pressure can be far slower, and a surface far faster. The rates aren't checked against measurements, and an error of 10 kJ/mol changes one 8-fold at 300 °C. The methods share their entropies, whose error can be tenfold too, and isn't in the spread.", "200 °C": {"log10_of_the_rate_per_s": {"ωB97M-V": -57.0, "PBE0-D3(BJ)": -54.1, "r²SCAN-D4": -55.2, "ωB97M(2)": -56.7, "CCSD(T)": -57.6}, "spread_across_methods_in_powers_of_ten": 3.5, "in_ωB97M-V": {"set_by": "the products' parting", "ΔH_kJ_per_mol": 681, "log10_of_the_prefactor_of_exp(−ΔH/RT)_per_s": 18.1}}, "300 °C": {"log10_of_the_rate_per_s": {"ωB97M-V": -43.9, "PBE0-D3(BJ)": -41.5, "r²SCAN-D4": -42.5, "ωB97M(2)": -43.7, "CCSD(T)": -44.4}, "spread_across_methods_in_powers_of_ten": 2.9, "in_ωB97M-V": {"set_by": "the products' parting", "ΔH_kJ_per_mol": 681, "log10_of_the_prefactor_of_exp(−ΔH/RT)_per_s": 18.1}}, "400 °C": {"log10_of_the_rate_per_s": {"ωB97M-V": -34.8, "PBE0-D3(BJ)": -32.7, "r²SCAN-D4": -33.5, "ωB97M(2)": -34.5, "CCSD(T)": -35.2}, "spread_across_methods_in_powers_of_ten": 2.5, "in_ωB97M-V": {"set_by": "the products' parting", "ΔH_kJ_per_mol": 681, "log10_of_the_prefactor_of_exp(−ΔH/RT)_per_s": 18.1}}}, "species": [{"species": "SiHF3", "name": "trifluorosilane", "formula": "HF3Si", "spin": "singlet", "starts_relaxed": {"by the learned potential": 16, "by DFT, until clearly higher": 3}, "in_PBE0-D3(BJ)": {"bonds_to_the_centre": [{"ligand": "H", "count": 1, "distances_Å": {"Si–H": 1.46}, "bond_order": 0.88, "relaxed_force_constant_N_per_m": 318, "ligand's_intrinsic_charge_e": -0.18}, {"ligand": "F", "count": 3, "distances_Å": {"Si–F": 1.573}, "bond_order": 0.69, "relaxed_force_constant_N_per_m": 591, "ligand's_intrinsic_charge_e": -0.55}], "angles_degrees": {"F–Si–F": [108], "F–Si–H": [111]}, "centre's_charge_e": {"intrinsic": 1.83, "Bader": 3.2}, "dipole_moment_D": 1.34, "highest_filled_level_eV": -11.26, "orbital_gap_eV": 11.25, "zero_point_energy_kJ_per_mol": 47.0, "entropy_at_298_K_J_per_mol_K": 278, "strongest_harmonic_infrared_bands_[cm⁻¹,km/mol]": [[414, 66], [828, 40], [849, 79], [992, 492], [2356, 57]], "atoms_Å": "Si 0.000 0.000 0.000; H 1.068 -0.788 -0.609; F 0.428 1.508 0.130; F -0.339 -0.542 1.437; F -1.306 -0.068 -0.873"}}, {"species": "SiHF2", "name": "difluorohydridosilicon", "formula": "HF2Si", "spin": "doublet", "⟨S²⟩_in_ωB97M-V": 0.751, "starts_relaxed": {"by the learned potential": 16, "by DFT, until clearly higher": 3}, "in_PBE0-D3(BJ)": {"bonds_to_the_centre": [{"ligand": "H", "count": 1, "distances_Å": {"Si–H": 1.492}, "bond_order": 0.91, "relaxed_force_constant_N_per_m": 263, "ligand's_intrinsic_charge_e": -0.14}, {"ligand": "F", "count": 2, "distances_Å": {"Si–F": 1.592}, "bond_order": 0.72, "relaxed_force_constant_N_per_m": 530, "ligand's_intrinsic_charge_e": -0.55}], "angles_degrees": {"F–Si–F": [107], "F–Si–H": [108]}, "centre's_charge_e": {"intrinsic": 1.24, "Bader": 2.33}, "centre's_intrinsic_spin_population": 0.81, "dipole_moment_D": 1.38, "highest_filled_level_eV": -7.02, "orbital_gap_eV": 4.17, "zero_point_energy_kJ_per_mol": 34.2, "entropy_at_298_K_J_per_mol_K": 272, "strongest_harmonic_infrared_bands_[cm⁻¹,km/mol]": [[305, 16], [743, 91], [856, 112], [929, 183], [2144, 83]], "atoms_Å": "Si 0.000 0.000 0.000; H -0.164 -1.337 -0.643; F -1.447 0.647 0.143; F 0.831 0.917 -1.001"}}, {"species": "F", "name": "fluorine atom", "formula": "F", "smiles": "[F]", "spin": "doublet", "⟨S²⟩_in_ωB97M-V": 0.752}], "run_times": ["search over shapes, conformers and spins, with the learned potential OrbMol-v2, 2 runs (4 to 5 atoms): 10 s each on 4 vCPUs (AMD EPYC).", "PBE0-D3(BJ) relaxations and vibrations, in the DFT code, 3 runs (1 to 5 atoms): 4 to 36 s each on 4 vCPUs (AMD EPYC).", "single points in four functionals, with PBE0's charges and bond orders, in the DFT code, 3 runs (1 to 5 atoms): 3 to 18 s each on 4 vCPUs (AMD EPYC).", "CCSD(T) in a triple-zeta basis, and MP2 in a quadruple-zeta one, in the DFT code, 3 runs (1 to 5 atoms): 4 to 14 s each on 4 vCPUs (AMD EPYC).", "PBE0-D3(BJ) single points of the two unrelaxed fragments, in the DFT code (4 atoms): 5 s on 4 vCPUs (AMD EPYC)."]}